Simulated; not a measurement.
{"formula": "Ag2InGaO4", "space_group": "P-3m1", "property": "point defect", "of": {"defect": "Ag on In's site"}, "method": {"name": "HSE06 supercell at one k-point, with the atoms held where r²SCAN left them after a search in PBEsol, and corrected for its size", "program": "VASP 6.6.1, with our DFT code for the band gap and the permittivities, and pydefect 0.10.1 for the correction", "known_error": "This sort of defect wasn't checked systematically, but donors' levels deeper than 0.1 eV were 0.3 eV from measured ones on average, and anion vacancies' 0.5 eV."}, "notes": ["Charges from +2 to −4 were calculated, in a supercell of 96 atoms whose images lie 10.8 Å apart. There, at one mean-value k-point, away from Γ, VASP relaxed 21 defect structures with PBEsol, and then, with r²SCAN, the best at each charge that the defect held. A relaxation stops, often at its first step in the second functional, once it is predicted to gain under 4 meV more in the first or 8 meV in the second, and that gain is counted. One that runs out of steps may have up to 50 meV left. The size correction (after Kumagai and Oba) uses a static permittivity of 7.8 to 11.2 by axis.", "VASP then ran HSE06 on four of the defect's structures and on the perfect cell, with the atoms held. Those are the states that were stable in r²SCAN or might become so, with any other spin that lay lowest in PBEsol but that neither of the two could hold, and the hybrid hasn't tested any other charge. The valence-band top is the perfect cell's highest level, moved by r²SCAN's step from its k-point to the true top, and the gap of 1.8 eV is HSE06's by our DFT code.", "Where Ag has a partly filled d or f shell, its levels are less sure, since its structures and spins come from semilocal functionals, and a hybrid too can misplace such a shell.", "Each charge's spin was chosen at a k-point that splits degenerate levels, and in PBEsol unless another came close there, so a higher one may be the true one. Only the nearest neighbours are listed, so longer bonds may be left out.", "The remaining notes are on the crystal's structure and ground state.", "r²SCAN puts Cu's and Ag's filled d levels too high, so such a compound's gap is typically 0.8 to 1.5 eV too narrow, and can close."], "caution": "Some of these results are doubtful; see the notes after them.", "values": {"host_band_gap_eV": 1.75, "stable_charges": [1, 0, -1], "transition_levels": [{"charges": "+1/0", "above_valence_band_eV": 0.09, "below_conduction_band_eV": 1.66}, {"charges": "0/-1", "above_valence_band_eV": 1.22, "below_conduction_band_eV": 0.53}]}, "structure": {"cell": {"a": 3.129, "c": 12.581}, "sites": [["Ag", "2d", "1/3", "2/3", 0.2575], ["In", "1a", 0, 0, 0], ["Ga", "1b", 0, 0, 0.5], ["O", "2d", "1/3", "2/3", 0.0915], ["O", "2d", "1/3", "2/3", 0.4242]], "relaxed_in": "r²SCAN", "starting_structure": "a calculated one from the Open Quantum Materials Database"}, "ground_state": {"method": "r²SCAN", "program": "our DFT code", "energy_above_hull_meV_per_atom": 49, "magnetic_order": "none"}, "notes_on_the_results": {"notes": ["As the Fermi level rises through the gap, the defect's charge goes from +1 to 0, then −1. (+1/0) lies 0.09 eV above the valence-band top and 1.66 eV below the conduction-band bottom. (0/−1) lies 1.22 eV above the valence-band top and 0.53 eV below the conduction-band bottom.", "Counting from the valence-band top, the study from r²SCAN's energies, in the same gap, has (+2/+1) at 0.33 eV; (+1/0) at 0.64 eV; (0/−1) at 1.53 eV.", "At a charge of −1, with one unpaired electron and 48% of the atoms' spin on one Ag, it has 6 O at 2.17 to 2.39 Å, where In had 6 O at 2.14 Å. At a charge of 0, with two unpaired electrons and 36% of the atoms' spin on one Ag, it has 6 O at 2.16 Å, where In had 6 O at 2.14 Å. At a charge of +1, with one unpaired electron and 66% of the atoms' spin on one Ag and two O, it has 6 O at 2.08 to 2.20 Å, where In had 6 O at 2.14 Å.", "The level (+1/0) lies so near the valence-band top that the charge +1 may not be stable."]}, "run_times": {"this_property": ["Our DFT code, r²SCAN single point (8 atoms, 144 k-points): 5 s on 4 vCPUs (Intel Xeon 6975P-C).", "Our DFT code, HSE06 single point with band energies (8 atoms, 225 k-points, bands at 2 k-points): 49 s on 16 vCPUs (AMD EPYC).", "Our DFT code, r²SCAN single point with band energies (8 atoms, 225 k-points, bands at 4 k-points): 5 s on 4 vCPUs (Intel Xeon).", "Our DFT code, r²SCAN DFPT Γ-point phonons, permittivity and Born charges with their ground state (8 atoms, 225 k-points, further k-points of its own for the field's response): 2.6 min on 4 vCPUs (Intel Xeon Platinum 8488C).", "pydefect, finite-size charge corrections, 23 runs: 2 to 3 s each on 4 vCPUs, summing to 59 s.", "Its runs, timed or not, include those on the perfect crystal, and the semilocal search for the defect's structures."]}}